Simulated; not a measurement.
{"formula": "GaTe", "space_group": "P6_3/mmc", "property": "core-level shift in X-ray photoemission", "of": {"line": "Ga 2p", "reference": "gallium, in space group 64"}, "method": {"name": "r²SCAN without spin–orbit coupling, with a core electron taken out of one atom in a supercell of 72 atoms, and the valence electrons relaxed (ΔSCF). Our own script subtracts the reference crystal's result", "program": "VASP 6.6.1, with our DFT code and pydefect 0.10.1 for a charged supercell's images", "known_error": "In our tests on 31 lines of mostly covalent crystals with a gap and no oxygen or halogen, it missed the measured shifts by 0.3 eV on average, usually too high, and by about 0.9 in diamond, AlN and ZnS, while in ionic oxides most shifts were about 1 eV too high."}, "notes": ["The hole leaves the supercell charged. The screening part includes a correction of +0.17 eV for its periodic images, with the electrons' permittivity of 6.9 to 9.2 that our DFT code gives in r²SCAN.", "Counted from the valence band's top, as the known error's measurements of such crystals are too, a shift tells as much of that top as of the atom's charge. Counted from the Fermi level, as most spectra are, the line would lie higher by up to that top's real distance from the conduction band. The top is r²SCAN's, whose error differs between kinds of state, so a small shift between two crystals with unlike tops may be the functional's.", "If the valence band's top is mainly of the p states of Te, spin–orbit coupling would raise it, and the shift with it, by tenths of an eV.", "A positive shift is a higher binding energy than the reference's. The initial-state part is from the level's depth in the ground state, and the screening part is positive where the hole is screened less well than in the reference. Satellites, vibrations and surfaces are left out.", "The level's depth is from the crystal's own cell, and the screening part from two runs of the supercell with the same settings, with the hole and without. There the hole's atom is a species of its own, and the others may have softer PAW files.", "The reference was calculated at its measured structure.", "The remaining notes are on the crystal's structure and ground state.", "Without spin–orbit coupling, a narrow gap in r²SCAN+rVV10 of a compound of Sb, Te, Hg or Tl can be too wide as well as too narrow."], "structure": {"cell": {"a": 4.068, "c": 16.986}, "sites": [["Ga", "4f", "1/3", "2/3", 0.1786], ["Te", "4f", "1/3", "2/3", 0.6044]], "relaxed_in": "r²SCAN+rVV10", "starting_structure": "a calculated one from the Materials Project"}, "values": {"binding_energy_from_the_valence_band_top_eV": 1117.31, "binding_energy_shift_eV": 0.91, "initial_state_part_eV": 0.25, "screening_part_eV": 0.66, "counted_from": "the valence band's top", "reference_counted_from": "the Fermi level"}, "ground_state": {"method": "r²SCAN+rVV10", "program": "our DFT code", "energy_above_hull_meV_per_atom": 0, "magnetic_order": "none"}, "run_times": {"this_property": ["Our DFT code, r²SCAN DFPT permittivity and Born charges with their ground state (8 atoms, 243 k-points, 243-point k-mesh for the density and further k-points of its own for the field's response): 39 s on 16 vCPUs (AMD EPYC).", "pydefect, image-charge correction: 2 s on 4 vCPUs (AMD EPYC).", "Its runs, timed or not, include those on its reference."]}}